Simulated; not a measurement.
{"formula": "Hf4AlSi", "space_group": "I422", "property": "electric field gradients and quadrupole couplings", "method": {"name": "r²SCAN", "program": "dft", "known_error": "In our tests on 74 crystals, 83 quadrupole couplings of various elements lay typically 10% from the measured ones, and within 25% four times in five, though small ones can be far off."}, "notes": ["The gradients are for atoms at rest. Vzz is the tensor's principal value of largest size. A coupling is the size of eQVzz/h, for the isotope's tabulated quadrupole moment Q (Stone, IAEA, INDC(NDS)-0833, 2021).", "Spin–orbit coupling is left out, which can move the gradients at and beside Hf. In our tests it moved some heavy elements' by next to nothing, and Bi's in Bi₂Se₃ by over half."], "caution": "Some of these results are doubtful; see the notes after them.", "structure": {"cell": {"a": 6.671, "c": 5.217}, "sites": [["Hf", "8j", 0.1541, 0.6541, 0.25], ["Al", "2a", 0, 0, 0], ["Si", "2b", 0, 0, 0.5]], "relaxed_in": "r²SCAN", "starting_structure": "a calculated one from the Materials Project"}, "values": {"sites": {"Hf": {"Vzz_1e21_V_per_m2": -11.4, "asymmetry": 0.54, "isotope": "177Hf", "quadrupole_coupling_size_MHz": 930, "highest_NQR_line_MHz": 193}, "Al": {"Vzz_1e21_V_per_m2": 2.82, "asymmetry": 0.0, "Vzz_axis": "along c (towards a neighbouring Si)", "isotope": "27Al", "quadrupole_coupling_size_MHz": 10.0, "highest_NQR_line_MHz": 3.0}, "Si": {"Vzz_1e21_V_per_m2": 1.88, "asymmetry": 0.0}}}, "ground_state": {"method": "r²SCAN", "program": "dft", "energy_above_hull_meV_per_atom": 10, "magnetic_order": "none"}, "notes_on_the_results": {"notes": ["By Löwdin's projections, Al's p orbital along the axis of Vzz holds 0.68 electrons, and the two across it 0.96 each on average. These counts move charge from anions to cations, so they compare only between sites with like neighbours, and to about 0.03 electron. In our tests such counts followed large changes of a gradient, but not always those of about 10%.", "At Hf and Si, a coarser mesh of k-points may change the gradient by up to a quarter, or by 0.04 × 10²¹ V/m² where it is small."]}, "run_times": {"this_property": ["r²SCAN single point with electric field gradients (6 atoms, 16×16×16 k-mesh): 21 s on 16 vCPUs (AMD EPYC).", "r²SCAN single point with electric field gradients (6 atoms, 12×12×12 k-mesh): 42 s on 4 vCPUs (AMD EPYC).", "r²SCAN single point (6 atoms, 768 k-points): 39 s on 4 vCPUs (AMD EPYC).", "Together these used 11 vCPU-minutes."]}}